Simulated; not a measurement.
{"formula": "Mg4ZnO5", "space_group": "C2/m", "property": "point defect", "of": {"defect": "N on O's site", "site": ["O", "4i", 0.3974, 0, 0.1022]}, "method": {"name": "HSE06 supercell at one k-point, with the atoms held where r²SCAN left them after a search in PBEsol, and corrected for its size", "program": "VASP 6.6.1, with our DFT code for the band gap and the permittivities, and pydefect 0.10.1 for the correction", "known_error": "Only two deep acceptors' levels were checked, which were 0.06 and 0.13 eV deeper than measured."}, "notes": ["Each charge's spin was chosen at a k-point that splits degenerate levels, and in PBEsol unless another came close there, so a higher one may be the true one. Only the nearest neighbours are listed, so longer bonds may be left out.", "The remaining notes are on the crystal's structure and ground state.", "The gap in r²SCAN is typically 20 to 30% too narrow, by our tests."], "caution": "Some of these results are doubtful; see the notes after them.", "values": {"host_band_gap_eV": 5.4, "stable_charges": [1, 0, -1], "transition_levels": [{"charges": "+1/0", "above_valence_band_eV": 0.97, "below_conduction_band_eV": 4.43}, {"charges": "0/-1", "above_valence_band_eV": 1.9, "below_conduction_band_eV": 3.5}]}, "structure": {"cell": {"a": 9.89, "b": 2.984, "c": 7.304, "beta": 119.53}, "sites": [["Mg", "4i", 0.2017, 0, 0.7996], ["Mg", "4i", 0.4016, 0, 0.602], ["Zn", "2a", 0, 0, 0], ["O", "2c", 0, 0, 0.5], ["O", "4i", 0.2013, 0, 0.303], ["O", "4i", 0.3974, 0, 0.1022]], "relaxed_in": "r²SCAN", "starting_structure": "a calculated one from the Alexandria database"}, "ground_state": {"method": "r²SCAN", "program": "our DFT code", "energy_above_hull_meV_per_atom": 18, "magnetic_order": "none"}, "notes_on_the_results": {"notes": ["Charges from +1 to −1 were calculated, in a supercell of 100 atoms whose images lie 9.9 Å apart. There, at one mean-value k-point, away from Γ, VASP relaxed eleven defect structures with PBEsol, and then, with r²SCAN, the best at each charge that the defect held. A relaxation stops, often at its first step in the second functional, once it is predicted to gain under 4 meV more in the first or 8 meV in the second, and that gain is counted. One that runs out of steps may have up to 50 meV left. The size correction (after Kumagai and Oba) uses a static permittivity of 11.5 to 12.3 by axis. Of three sites it is on the one that is lowest at a charge of −1, by 0.28 and 0.65 eV in PBEsol. Its other charges were started only there, and on another site its levels may differ.", "VASP then ran HSE06 on three of the defect's structures and on the perfect cell, with the atoms held. Those are the states that were stable in r²SCAN or might become so, and the hybrid hasn't tested any other charge. The valence-band top is the perfect cell's highest level, moved by r²SCAN's step from its k-point to the true top, and the gap of 5.4 eV is HSE06's by our DFT code.", "As the Fermi level rises through the gap, the defect's charge goes from +1 to 0, then −1. (+1/0) lies 0.97 eV above the valence-band top and 4.43 eV below the conduction-band bottom. (0/−1) lies 1.90 eV above the valence-band top and 3.50 eV below the conduction-band bottom.", "Counting from the valence-band top, the study from r²SCAN's energies, in the same gap, has (+1/0) at 1.30 eV; (0/−1) at 2.14 eV.", "At a charge of −1, it has 2 Zn at 2.00 Å and 4 Mg at 2.08 Å, where O had 4 Mg at 2.10 Å and 2 Zn at 2.14 Å. At a charge of 0, with one unpaired electron and 61% of the atoms' spin on one N, it has 2 Zn at 2.07 Å and 4 Mg at 2.13 to 2.18 Å, where O had 4 Mg at 2.10 Å and 2 Zn at 2.14 Å. At a charge of +1, with two unpaired electrons and 56% of the atoms' spin on one N, it has 2 Zn at 2.09 Å and 4 Mg at 2.16 to 2.28 Å, where O had 4 Mg at 2.10 Å and 2 Zn at 2.14 Å.", "HSE06 often makes so wide a gap too narrow, by a few tenths of an eV or, in the widest, by over 2 eV, so levels may lie further from one edge or both than is given, and one just inside the true gap may be missed."]}, "run_times": {"this_property": ["Our DFT code, r²SCAN single point (10 atoms, 108 k-points): 5 s on 4 vCPUs (Intel Xeon 6975P-C).", "Our DFT code, HSE06 single point with band energies (10 atoms, 81 k-points, bands at 4 k-points): 25 s on 16 vCPUs (AMD EPYC).", "Our DFT code, r²SCAN single point with band energies (10 atoms, 225 k-points, bands at 4 k-points): 6 s on 4 vCPUs (AMD EPYC 9R45).", "Our DFT code, r²SCAN DFPT Γ-point phonons, permittivity and Born charges with their ground state (10 atoms, 108 k-points, further k-points of its own for the field's response): 68 s on 4 vCPUs (Intel Xeon Platinum 8488C).", "pydefect, finite-size charge corrections, 13 runs: 2 to 4 s each on 4 vCPUs (AMD EPYC), summing to 35 s.", "Its runs, timed or not, include those on the perfect crystal, and the semilocal search for the defect's structures."]}}